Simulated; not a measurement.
{"material": "amorphous SiO₂/largely crystalline HfO₂ with an oxide layer of 75% V and 25% Lu", "family": "dipole layers between amorphous silica and largely crystalline hafnia", "design": {"dopant": "Lu", "codopant": "V", "share": 75}, "added_cations_1e14_per_cm2": {"Lu": 1.81, "V": 5.44}, "method": "Learned potentials made this structure. NEP89 quenched the two films, and PET-MAD relaxed them, and then, with every mass set to 25 u, melted the middle of the stack at 5000 K, held it at 3200 K for 4.5 ps, cooled it to 1400 K in 9 ps and then to 100 K, and relaxed it. r²SCAN at 500 eV (PAW, Γ point, dipole correction) then relaxed it for up to 12 steps, towards 0.12 eV/Å. Atoms tagged 0 stayed where the potentials put them, and those tagged 2 moved as one body. The undoped stacks' and crystalline oxides' values were calculated beforehand in the DFT code, with the same PAW files. A threshold shift is the vacuum step of a blank, which is the same stack with a layer of HfO₂, less this stack's.", "check_against_measurements": "This method missed its check: for six elements, differences between mean shifts were 0.32 V off, where 0.25 was allowed and predicting no change gives 0.44. That supports a large change's direction, and not its size. The other quantities are unchecked. No measured shift was compared for Lu. No measured shift was compared for V.", "limits": "There is no silicon channel, gate metal or fixed charge, and the layer was put at the interface by hand. The potentials have no explicit long-range electrostatics. PET-MAD's energies favour large dipoles more than r²SCAN's do, so it probably exaggerates differences between layers. The slab's free faces can set its gap. The melt's height is fixed by an assumed volume for each oxide, which the added thickness mostly repeats.", "note": "This is one small glass. Its step scatters from glass to glass by 0.6 to 1.2 V, depending on the layer, so only the mean of many is a prediction. A state's shares are as the DFT code divides it among the atoms, and another division would give other shares.", "zero_of_the_shifts": "The blank only adds HfO₂ to HfO₂, which should shift nothing, yet its vacuum step lies 0.26 ± 0.05 V from that of the stack with no layer, for an unknown cause. So the zero of these shifts is unsure by about that much, and those from the blank were mostly more negative than the measured ones. This layer's mean shift is negative from the blank and positive from the stack with no layer, so the calculation doesn't show which way it moves a threshold.", "threshold_shift_of_all_cells_V": {"mean": -0.112, "standard_error": 0.066, "cells": 127, "mean_from_the_stack_with_no_layer": 0.15}, "r2SCAN": {"vacuum_step_hafnia_less_silica_eV": -1.737, "slab_gap_eV": 2.097, "highest_filled_state_shares": {"O": 0.92, "Si": 0.03, "Hf": 0.0, "V": 0.0, "Lu": 0.04}, "lowest_empty_state_shares": {"O": 0.28, "Si": 0.02, "Hf": 0.01, "V": 0.69, "Lu": 0.0}, "threshold_shift_V": 0.093, "largest_force_left_eV_per_angstrom": 0.079, "dopants": {"Lu": {"effective_coordination_number": 5.1, "oxygen_bond_angstrom": 2.195, "share_of_its_oxygens_on_Si": 0.18, "share_of_its_oxygens_on_Hf": 0.64}, "V": {"effective_coordination_number": 3.85, "oxygen_bond_angstrom": 1.715, "share_of_its_oxygens_on_Si": 0.25, "share_of_its_oxygens_on_Hf": 0.67}}, "Si_O_Si_bridges": 42, "oxygens_on_one_Si": 12, "O_O_bonds": 0}, "structure_from_the_learned_potentials": {"cell_angstrom": [10.5, 10.5, 29.0], "elements": "O Si Si O O Si Si O O Si O O Si O O O O O Si O O O O O O O O O Si O O Si O O O Si Si O O O Si O O O Si O O Si O O Si Si Si O Si O O O O Si O O Si Si Si O Si Si O O O O O O Hf O Hf Hf O O O O Hf Hf O Hf O O O O O O Hf Hf O O Hf Hf O O Hf O O Hf Hf O O O O Hf Hf O O Hf O O Hf O O O O O Hf O O Hf O Hf O Hf O O O O Hf O O O Hf O O O O Hf V O O O V O O O O O O O O Lu O O V O V O O O V O V Lu", "tags": "01110100000101101000111101010101000000001111011110100011100101011101100111221122212122111222121122112212222111121121112212121211122222121122112111111111111111111111111111", "positions_angstrom": [[0.079, 10.281, 7.361], [6.796, 0.61, 13.156], [7.652, 8.443, 9.801], [0.898, 3.639, 9.546], [1.404, 2.57, 7.157], [6.859, 3.497, 8.751], [5.028, 10.358, 6.725], [2.867, 2.865, 5.047], [10.083, 4.404, 7.38], [9.795, 4.608, 5.769], [2.537, 8.238, 8.129], [8.015, 2.798, 9.617], [1.362, 2.436, 5.535], [10.167, 1.198, 13.661], [4.959, 0.992, 10.683], [9.0, 10.304, 5.202], [8.568, 7.754, 10.952], [5.268, 10.115, 8.304], [1.043, 3.939, 7.957], [8.203, 4.44, 5.418], [8.672, 9.09, 8.724], [5.889, 5.968, 11.278], [9.388, 2.86, 11.787], [0.853, 8.905, 9.915], [4.459, 1.349, 6.421], [1.34, 2.475, 12.055], [0.972, 0.906, 5.145], [4.149, 9.097, 10.547], [0.024, 10.211, 5.723], [2.069, 4.852, 11.654], [4.045, 9.175, 6.192], [4.718, 2.589, 10.74], [6.815, 3.069, 7.201], [0.403, 8.743, 5.202], [2.076, 5.134, 7.562], [9.358, 0.05, 8.413], [3.682, 5.298, 7.784], [0.218, 3.483, 5.008], [10.279, 6.094, 5.319], [7.656, 1.917, 5.082], [5.885, 6.035, 9.69], [10.183, 9.095, 12.633], [6.866, 1.729, 14.395], [3.214, 2.929, 10.282], [0.621, 7.326, 5.942], [4.332, 5.603, 9.251], [5.046, 3.266, 12.143], [5.29, 10.128, 9.924], [6.752, 9.649, 10.422], [2.228, 7.192, 5.731], [0.007, 2.655, 12.935], [4.264, 2.882, 5.893], [7.805, 0.562, 5.947], [8.265, 0.832, 7.492], [8.602, 1.869, 10.767], [5.503, 3.052, 9.425], [6.952, 5.088, 8.892], [6.435, 10.212, 5.943], [4.238, 3.925, 7.15], [1.644, 6.384, 11.383], [4.31, 6.599, 7.03], [1.357, 6.464, 9.776], [3.308, 7.849, 6.74], [1.849, 3.453, 10.86], [1.141, 7.744, 8.807], [9.5, 0.798, 9.878], [7.058, 3.302, 5.63], [9.442, 7.61, 12.297], [2.87, 7.269, 11.941], [5.545, 3.432, 5.013], [0.199, 7.421, 7.527], [8.701, 3.782, 16.288], [9.709, 7.214, 20.195], [10.087, 5.264, 17.974], [4.16, 3.741, 22.466], [0.278, 3.744, 23.94], [7.02, 8.062, 14.758], [10.071, 0.277, 17.283], [5.575, 5.496, 21.983], [3.046, 5.491, 22.178], [2.72, 0.24, 23.988], [7.737, 7.239, 16.405], [6.824, 1.99, 23.566], [8.443, 3.738, 18.561], [8.297, 5.492, 22.178], [6.824, 8.99, 23.566], [7.073, 8.333, 19.212], [2.756, 2.001, 18.637], [1.326, 0.978, 16.431], [7.969, 7.24, 23.99], [5.529, 3.744, 23.938], [5.573, 1.994, 21.981], [0.504, 5.413, 19.85], [1.575, 8.989, 23.568], [6.662, 3.295, 19.336], [2.837, 8.308, 14.478], [1.574, 5.49, 23.568], [4.161, 7.242, 22.467], [3.442, 5.642, 14.505], [9.464, 3.887, 20.282], [1.574, 1.99, 23.566], [0.279, 0.244, 23.939], [9.98, 2.163, 18.321], [9.412, 3.741, 22.466], [9.411, 7.243, 22.466], [0.278, 7.246, 23.942], [0.324, 1.995, 21.983], [4.107, 1.52, 16.375], [1.157, 0.052, 18.915], [4.009, 8.738, 12.833], [5.679, 5.232, 19.86], [3.047, 8.99, 22.178], [4.58, 7.184, 20.314], [8.379, 7.311, 18.26], [7.97, 0.24, 23.989], [1.523, 3.784, 19.939], [6.21, 0.687, 16.64], [4.341, 3.883, 20.399], [2.719, 7.238, 23.991], [3.046, 1.993, 22.177], [5.878, 0.33, 18.532], [8.296, 8.992, 22.178], [0.199, 4.507, 15.965], [2.72, 3.74, 23.992], [4.006, 8.621, 18.333], [9.41, 0.242, 22.465], [4.22, 0.152, 20.453], [5.364, 9.123, 19.777], [7.879, 9.961, 13.817], [4.16, 0.242, 22.465], [5.528, 0.245, 23.939], [0.325, 5.496, 21.984], [8.296, 1.992, 22.176], [5.528, 7.244, 23.942], [0.248, 9.081, 19.891], [0.325, 8.994, 21.982], [9.732, 0.219, 20.418], [9.75, 8.916, 18.11], [6.825, 5.49, 23.568], [5.575, 8.994, 21.983], [5.44, 7.465, 13.689], [7.529, 5.576, 18.909], [7.97, 3.74, 23.991], [0.766, 1.93, 19.832], [2.361, 9.75, 10.529], [1.859, 3.602, 16.499], [2.421, 10.028, 12.205], [0.212, 6.636, 12.124], [7.225, 3.288, 15.338], [6.508, 7.474, 9.193], [5.44, 10.262, 13.053], [1.858, 7.035, 19.478], [6.257, 2.972, 16.629], [8.517, 7.335, 13.571], [0.82, 6.224, 15.211], [4.492, 5.73, 18.315], [10.118, 9.634, 15.43], [5.088, 5.194, 12.982], [6.625, 4.556, 14.465], [2.342, 0.587, 9.71], [3.4, 7.06, 18.544], [7.557, 1.175, 11.838], [2.483, 6.793, 15.19], [2.72, 6.905, 16.921], [10.486, 3.698, 14.141], [8.219, 0.774, 16.797], [9.669, 10.095, 13.91], [6.066, 9.49, 15.775], [2.588, 2.013, 16.93], [4.9, 1.979, 19.663]]}, "structure_after_r2SCAN": {"cell_angstrom": [10.5, 10.5, 29.0], "elements": "O Si Si O O Si Si O O Si O O Si O O O O O Si O O O O O O O O O Si O O Si O O O Si Si O O O Si O O O Si O O Si O O Si Si Si O Si O O O O Si O O Si Si Si O Si Si O O O O O O Hf O Hf Hf O O O O Hf Hf O Hf O O O O O O Hf Hf O O Hf Hf O O Hf O O Hf Hf O O O O Hf Hf O O Hf O O Hf O O O O O Hf O O Hf O Hf O Hf O O O O Hf O O O Hf O O O O Hf V O O O V O O O O O O O O Lu O O V O V O O O V O V Lu", "tags": "01110100000101101000111101010101000000001111011110100011100101011101100111221122212122111222121122112212222111121121112212121211122222121122112111111111111111111111111111", "positions_angstrom": [[0.079, 10.281, 7.361], [6.736, 0.593, 12.946], [7.62, 8.401, 9.725], [0.884, 3.655, 9.544], [1.404, 2.57, 7.157], [6.922, 3.535, 8.723], [5.028, 10.358, 6.725], [2.867, 2.865, 5.047], [10.083, 4.404, 7.38], [9.795, 4.608, 5.769], [2.537, 8.238, 8.129], [8.161, 2.897, 9.511], [1.362, 2.436, 5.535], [10.199, 1.027, 13.392], [4.908, 0.95, 10.618], [9.0, 10.304, 5.202], [8.56, 7.577, 10.758], [5.268, 10.115, 8.304], [1.043, 3.939, 7.957], [8.203, 4.44, 5.418], [8.637, 9.102, 8.69], [5.913, 5.922, 11.213], [9.422, 2.84, 11.716], [0.809, 8.887, 9.871], [4.459, 1.349, 6.421], [1.42, 2.422, 11.95], [0.972, 0.906, 5.145], [4.1, 9.06, 10.504], [0.024, 10.211, 5.723], [2.222, 4.81, 11.575], [4.045, 9.175, 6.192], [4.7, 2.545, 10.665], [6.815, 3.069, 7.201], [0.403, 8.743, 5.202], [2.076, 5.134, 7.562], [9.358, 0.05, 8.413], [3.682, 5.298, 7.784], [0.218, 3.483, 5.008], [10.279, 6.094, 5.319], [7.656, 1.917, 5.082], [5.875, 6.038, 9.633], [10.168, 8.9, 12.42], [6.763, 1.695, 14.198], [3.238, 2.9, 10.081], [0.621, 7.326, 5.942], [4.317, 5.586, 9.252], [4.892, 3.212, 12.096], [5.274, 10.071, 9.914], [6.73, 9.573, 10.441], [2.228, 7.192, 5.731], [0.062, 2.53, 12.8], [4.264, 2.882, 5.893], [7.805, 0.562, 5.947], [8.265, 0.832, 7.492], [8.612, 1.911, 10.671], [5.633, 3.039, 9.48], [6.95, 5.13, 8.809], [6.435, 10.212, 5.943], [4.238, 3.925, 7.15], [1.632, 6.305, 11.327], [4.31, 6.599, 7.03], [1.38, 6.438, 9.731], [3.308, 7.849, 6.74], [1.917, 3.415, 10.77], [1.14, 7.725, 8.789], [9.51, 0.79, 9.867], [7.058, 3.302, 5.63], [9.398, 7.426, 12.125], [2.788, 7.251, 11.918], [5.545, 3.432, 5.013], [0.199, 7.421, 7.527], [8.565, 3.768, 15.936], [9.468, 7.107, 19.847], [9.871, 5.219, 17.669], [3.898, 3.63, 22.092], [0.016, 3.632, 23.566], [6.896, 8.006, 14.492], [9.922, 0.194, 16.962], [5.314, 5.384, 21.609], [2.784, 5.379, 21.804], [2.458, 0.128, 23.615], [7.538, 7.134, 16.11], [6.562, 1.879, 23.192], [8.189, 3.621, 18.21], [8.035, 5.38, 21.804], [6.563, 8.878, 23.193], [6.841, 8.174, 18.893], [2.531, 1.88, 18.338], [1.17, 0.959, 16.087], [7.707, 7.128, 23.616], [5.267, 3.632, 23.564], [5.311, 1.882, 21.607], [0.295, 5.319, 19.52], [1.313, 8.877, 23.194], [6.455, 3.19, 19.094], [2.682, 8.348, 14.402], [1.313, 5.378, 23.195], [3.9, 7.13, 22.094], [3.231, 5.643, 14.377], [9.227, 3.774, 19.92], [1.313, 1.879, 23.192], [0.017, 0.132, 23.566], [9.804, 2.102, 17.953], [9.15, 3.63, 22.092], [9.149, 7.131, 22.093], [0.016, 7.134, 23.568], [0.062, 1.883, 21.609], [3.985, 1.507, 16.118], [0.936, -0.044, 18.558], [3.887, 8.773, 12.785], [5.449, 5.109, 19.5], [2.785, 8.878, 21.804], [4.317, 7.08, 19.956], [8.19, 7.188, 17.957], [7.708, 0.128, 23.615], [1.302, 3.692, 19.606], [6.067, 0.636, 16.347], [4.091, 3.782, 20.02], [2.458, 7.126, 23.617], [2.784, 1.881, 21.803], [5.717, 0.222, 18.226], [8.034, 8.88, 21.804], [0.089, 4.486, 15.754], [2.459, 3.629, 23.618], [3.826, 8.491, 17.94], [9.148, 0.13, 22.091], [3.964, 0.029, 20.076], [5.143, 9.025, 19.4], [7.839, 9.926, 13.525], [3.898, 0.13, 22.092], [5.266, 0.134, 23.565], [0.064, 5.384, 21.61], [8.035, 1.881, 21.802], [5.266, 7.133, 23.568], [0.037, 8.972, 19.527], [0.063, 8.883, 21.608], [9.5, 0.111, 20.041], [9.525, 8.824, 17.775], [6.563, 5.378, 23.194], [5.313, 8.883, 21.61], [5.277, 7.413, 13.507], [7.282, 5.442, 18.512], [7.709, 3.628, 23.617], [0.54, 1.849, 19.486], [2.324, 9.742, 10.422], [1.766, 3.597, 16.304], [2.349, 10.057, 12.092], [0.153, 6.416, 12.008], [7.063, 3.284, 15.091], [6.43, 7.492, 9.11], [5.378, 10.243, 12.902], [1.639, 6.954, 19.232], [6.201, 2.928, 16.462], [8.419, 7.244, 13.366], [0.583, 6.205, 14.906], [4.267, 5.636, 17.957], [10.007, 9.488, 15.173], [4.8, 5.206, 12.79], [6.372, 4.533, 14.271], [2.289, 0.571, 9.588], [3.191, 6.958, 18.28], [7.467, 1.263, 11.66], [2.236, 6.797, 14.995], [2.356, 6.783, 16.723], [10.53, 3.529, 14.024], [8.066, 0.69, 16.51], [9.627, 9.952, 13.638], [5.946, 9.445, 15.485], [2.429, 1.972, 16.632], [4.679, 1.865, 19.324]]}, "run_times": ["melt and quench of 2 cells with the learned potential PET-MAD, 64 runs (170 atoms): 2,165 to 5,495 s each on 4 vCPUs (AMD EPYC, Intel Xeon).", "r²SCAN relaxation, 128 runs (170 atoms): 115 to 897 s each on 16 vCPUs (AMD EPYC, Intel Xeon).", "HSE06 single point, 4 runs (170 atoms): 672 to 1,406 s each on 16 vCPUs (AMD EPYC, Intel Xeon)."]}